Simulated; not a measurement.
{"formula": "Fe4As5O13", "space_group": "P-1", "property": "effective masses", "method": {"name": "r²SCAN+U without spin–orbit coupling or phonons, as the bare bands' conductivity masses, averaged over each edge's carriers at 300 K", "program": "The DFT code and BoltzTraP2 26.3.1"}, "notes": ["A carrier's mass is the harmonic mean over directions.", "The distance to the next band is the least at one k-point, among the states within 0.1 eV of the edge.", "A density-of-states mass is that of one band with both spins which would hold as many carriers.", "The moments are held in their order, which a real crystal may have lost at 300 K. Another order, even of nearly the same energy, can halve or double a heavy mass.", "Values are capped at 50 mₑ. A heavier mass is only rough, and the interpolation's noise can make it far too light.", "These masses can depend strongly on the U, and with the same U two codes differed by a quarter in one of our tests. Real carriers in such a crystal may hop as small polarons, which are left out.", "Coordinates of k are in the reciprocal axes of the conventional cell.", "The remaining notes are on the crystal's structure and ground state.", "In our tests on oxides, the gap in r²SCAN with a U missed measured ones by 0.5 eV on average, and was about as often too wide as too narrow.", "r²SCAN+U can choose the wrong magnetic order, or give one to a crystal that really has none."], "caution": "Some of these results are doubtful; see the notes after them.", "structure": {"cell": {"a": 9.02, "b": 9.176, "c": 9.186, "alpha": 94.13, "beta": 115.95, "gamma": 112.76}, "sites": [["Fe", "1a", 0, 0, 0], ["Fe", "1b", 0, 0, 0.5], ["Fe", "2i", 0.2669, 0.2016, 0.3827], ["Fe", "2i", 0.3494, 0.3835, 0.8035], ["Fe", "2i", 0.4687, 0.218, 0.106], ["As", "2i", 0.1008, 0.7962, 0.3008], ["As", "2i", 0.161, 0.838, 0.8317], ["As", "2i", 0.2138, 0.4303, 0.0968], ["As", "2i", 0.2962, 0.5506, 0.5399], ["As", "2i", 0.4681, 0.0965, 0.7384], ["O", "2i", 0.0052, 0.1493, 0.3546], ["O", "2i", 0.0186, 0.3665, 0.8914], ["O", "2i", 0.0936, 0.2059, 0.6855], ["O", "2i", 0.14, 0.9697, 0.222], ["O", "2i", 0.1435, 0.2388, 0.148], ["O", "2i", 0.2186, 0.0207, 0.9709], ["O", "2i", 0.2632, 0.0658, 0.5515], ["O", "2i", 0.2922, 0.5656, 0.734], ["O", "2i", 0.3659, 0.9177, 0.8007], ["O", "2i", 0.3724, 0.4105, 0.0378], ["O", "2i", 0.376, 0.3964, 0.5819], ["O", "2i", 0.4739, 0.2441, 0.8762], ["O", "2i", 0.4908, 0.2651, 0.371]], "relaxed_in": "r²SCAN+U (U = 2.5 eV on Fe)", "starting_structure": "a calculated one from the Materials Project"}, "values": {"electron_mass_mₑ": "over 50", "electron_masses_by_direction_mₑ": {"at 3° from [110]": 31, "at 6° from [101]": "over 50", "at 4° from [011]": "over 50"}, "electron_density_of_states_mass_mₑ": 10, "effective_density_of_conduction_states_at_300_K_per_cm3": 8.1e+20, "conduction_bottom_at": "zone-boundary point k = (0.5, 0, −0.5)", "distance_to_the_next_conduction_band_of_its_spin_eV": 0.08, "distance_to_the_conduction_bottom_of_the_other_spin_eV": 0.2, "hole_mass_mₑ": "over 50", "hole_masses_by_direction_mₑ": {"at 21° from [1−10]": "over 50", "at 6° from c": "over 50", "at 16° from the normal to the ac plane": "over 50"}, "hole_density_of_states_mass_mₑ": 12, "effective_density_of_valence_states_at_300_K_per_cm3": 1e+21, "valence_top_at": "Γ", "distance_to_the_next_valence_band_of_its_spin_eV": 0.02, "distance_to_the_valence_top_of_the_other_spin_eV": 0.58}, "ground_state": {"method": "r²SCAN+U", "program": "dft", "energy_above_hull_meV_per_atom": 0, "magnetic_order": "ferrimagnetic", "kind_of_order_is_decided_in_this_method": false}, "notes_on_the_results": {"notes": ["Electrons, whose edge lies at the zone-boundary point k = (0.5, 0, −0.5): 31.4 mₑ at 3° from [110], 130 at 6° from [101] and 880 at 4° from [011], with a harmonic mean of 74. Their density-of-states mass, that of one band with both spins which would hold as many carriers as all their valleys do, is 10.1 mₑ. At the edge's own wavevector, the next band of its spin lies 0.15 eV higher. Among the states within 0.1 eV of the edge, that vertical distance falls to about 0.08 eV. The other spin's edge lies about 0.20 eV higher.", "Holes, whose edge lies at Γ: 110 mₑ at 21° from [1−10], 140 at 6° from c and 340 at 16° from the normal to the ac plane, with a harmonic mean of 160. Their density-of-states mass, that of one band with both spins which would hold as many carriers as all their valleys do, is 12.0 mₑ. At the edge's own wavevector, the next band of its spin lies 0.06 eV lower. Among the states within 0.1 eV of the edge, that vertical distance falls to about 0.02 eV. The other spin's edge lies about 0.58 eV lower.", "The remaining notes are on the crystal's structure and ground state.", "The crystal's relaxation began in space group P1 with 44 atoms in the primitive cell, and ended within 0.03 Å of the higher symmetry of space group P-1.", "The magnetic order is undecided, since the lowest states are too close to rank with confidence."], "on_the_method": {"known_error": "We have no test on magnets or on bands as narrow as its electrons' and holes', whose masses depend strongly on the functional and the U, and whose real carriers often hop as small polarons."}}, "run_times": {"this_property": ["r²SCAN+U single point with band energies, 6 runs (44 atoms, 4×4×4 k-mesh, spin-polarised): from 3.8 min (bands at 51 k-points) to 13 min (bands at 160 k-points) on 16 vCPUs, summing to 47 min.", "BoltzTraP2, band interpolation and Boltzmann transport (44 atoms, 19 bands, 51 irreducible k-points): 5 s on 4 vCPUs (Intel Xeon).", "Together these used 12 vCPU-hours."]}}